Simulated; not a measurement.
{"formula": "Pd2NiAl", "space_group": "I4/mmm", "property": "optical response and colour of a metal", "method": {"name": "r²SCAN", "program": "dft", "known_error": "In our tests on 21 metals, its reflectance near 633 nm missed the measured one by 4 percentage points in the median, but by 19 to 28 in copper, TiN and AuAl₂, and in an earlier test by 38 in VN."}, "notes": ["The spectrum is that of independent particles, without local fields or spin–orbit coupling. The free electrons' damping isn't calculated, but taken as 0.1 eV. The transitions between bands are smeared by 0.1 eV, and their lifetimes, which would smooth peaks and dips, are left out.", "A reflectance is a flat surface's at normal incidence, and the colour is that of its mirror reflection in daylight. They and ε are means over polarisations. The film is free-standing and has that mean ε, and the sunlight is AM1.5G. The sphere is far smaller than the wavelength, and a value for a range is a mean over photon energy.", "These are the figures of the magnetic order that is given, and can change much with that order. The plasma energy and colour can be far off if the moments are false. Its magnetic order, with its orbitals, has less symmetry than the structure, and so adds to any difference between polarisations. Domains, or warmth, would average that part out.", "The lowest plasmon is taken as the first energy at which ε₁ rises through zero with an ε₂ under 2, or under 5 if that zero is sharp. The strongest peak of energy loss can lie far higher. Over 8 eV ε₁ often grazes zero, so the plasmon can be many eV wide, and another zero could have counted. Its energy hasn't been tested against measurement.", "The remaining notes are on the crystal's structure and ground state.", "r²SCAN can give a metal moments that are too large, or that the real one lacks, and can choose the wrong order."], "caution": "The crystal's structure or ground state is in some doubt; see the notes after the results.", "values": {"unscreened_plasma_energy_of_free_electrons_eV": 4.02, "least_unscreened_plasma_energy_over_polarisations_eV": 3.4, "polarisation_of_plasmon_and_onset": "along c", "lowest_plasmon_eV": 16.41, "interband_onset_eV": null, "reflectance_percent": {"450 nm": 56, "550 nm": 57, "633 nm": 60, "650 nm": 60}, "permittivity_at_633_nm": {"ε1": -5.9, "ε2": 20}, "interband_ε2": {"0.5 eV": 73, "0.75 eV": 48, "1 eV": 42, "1.25 eV": 39, "1.5 eV": 26, "2 eV": 19, "3 eV": 11, "5 eV": 5.5}, "plasmonic_quality_−ε1/ε2_at_633_nm": 0.3, "colour_CIELAB": {"L*": 80, "a*": 1, "b*": 2, "C*": 2}, "sunlight_absorbed_by_an_opaque_piece_percent": 37, "daylight_through_a_10_nm_film_percent": 25, "width_of_hyperbolic_range_eV": 0.0, "absorption_of_a_small_sphere_in_water_um2_per_um3": {"400 to 700 nm": 18, "700 to 1350 nm": 4.6}, "mean_interband_ε2_from_800_to_2500_nm": 43}, "structure": {"cell": {"a": 3.982, "c": 6.748}, "sites": [["Pd", "4d", 0, 0.5, 0.25], ["Ni", "2a", 0, 0, 0], ["Al", "2b", 0, 0, 0.5]], "relaxed_in": "r²SCAN", "starting_structure": "a calculated one from the Alexandria database"}, "ground_state": {"method": "r²SCAN", "program": "dft", "energy_above_hull_meV_per_atom": 77, "magnetic_order": "antiferromagnetic"}, "notes_on_the_results": {"notes": ["The free electrons' plasma energy is 4.02 eV (3.6 across c and 4.7 along c). The plasmon is given for light polarised along c, where the crystal conducts best. That polarisation's ε₁ first rises through zero at 4.68 eV, but with an ε₂ of 4.9 that is too damped to count as a plasmon. With such a loss a zero counts only if its width is under a fifth of its energy, and this one's width is 2.79 eV. The lowest zero that is sharp, or has little loss, is the plasmon at 16.41 eV.", "For light polarised along c, the ε₂ of the transitions between bands is already over 1 at 0.3 eV, the lowest energy that is looked at, so no onset is given. A clear window, in which it stays under 1 just above the plasmon, is looked for only where the plasmon lies under 5 eV.", "At 633 nm, depending on the polarisation, it reflects 61% across c and 59% along c, a contrast of 3 points by the unrounded values.", "The absorption of a small sphere of it in water has no strong, clear peak between 0.5 and 5 eV, but rises to 68 μm² per μm³ by 5 eV. The sphere's plasmon needs ε₁ near −3.5 and a small ε₂.", "From 6.54 eV to 8 eV, the highest that is looked at, ε₁ is negative for one polarisation and positive for another, and that is the widest of several such stretches. But to count as hyperbolic it has to be larger in size than ε₂ in both, and no such range is 0.05 eV wide. Within that stretch it comes nearest at 7.99 eV, where ε is 0.45 + 3.8i across c and −0.54 + 3.5i along c.", "The remaining notes are on the crystal's structure and ground state.", "In its magnetic order, a distortion strains the crystal by up to 0.2%, which is averaged out in the structure that is given."]}, "run_times": {"this_property": ["r²SCAN single point with independent-particle optics (8 atoms, 2,304 k-points, 576-point k-mesh for the optics, 125 bands, k·p interpolation between the k-points, spin-polarised): 2.0 min on 16 vCPUs (AMD EPYC)."]}}